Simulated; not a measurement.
{"subject": "A step of wet etching: the Si–O bond of Si(OH)₃–OGe(OH)₃, attacked in water by H₃PO₄, with 3 further water molecules", "context": "The cluster is a free molecule that stands for one site of SiGe's oxide, with no lattice to hold it. The etchant is met in hot phosphoric acid. Clusters and etchants are crossed systematically, so this needn't be a workable etch, and one step's rate isn't a film's etch rate.", "cluster_smiles": "[OH][Ge]([OH])([OH])[O:2][Si:1](O)(O)O", "etchant_smiles": "[OH:3]P(O)(O)=O", "numbered_atoms": "1 is the centre, 2 leaves it, and 3 or an atom like it attacks. Protons on N, O, S and halogens are free to move, so the names are of the starting forms.", "total_charge": 0, "method": {"search": "A learned potential (OrbMol-v2), with a correction for the solvent that we fitted to DFT, searched at random for the complexes, intermediates and saddles, with protons passing directly or by way of the other molecules. It kept only paths on which the named etchant breaks the named bond, though a water may bind the centre too, and which leave the cluster's other bonds whole. So an attack by another of the molecules, on another bond or on a capping group may be faster. Most of that search ran on a quicker network that we taught to copy the potential, which then refined the lowest. All structures are closed shells, so no path by way of radicals, or of the solid's own electrons and holes, was searched.", "structures_and_vibrations": "B3LYP-D4 in PySCF, in a C-PCM continuum of water with SMD's radii (but at least 2 Å for metals), then converged the lowest candidates, followed each saddle downhill to both its ends by relaxations in short steps, and gave the vibrations, by differences of its forces. Its basis is def2-SVP on H to F, and def2-TZVP on heavier atoms without the main groups' f functions, with diffuse functions on N, chalcogens and halogens. Every structure, vibration and energy here is from DFT or beyond. ", "energies": "Final energies are single points by PySCF, in the def2-TZVPD basis with density fitting, in SMD's continuum of water at 25 °C, with SMD18's radii for Br and I and at least 2 Å for each metal. Elements past Kr have def2's scalar-relativistic core potentials, and there is no other relativity, no spin–orbit coupling and no counterpoise correction. The second continuum is C-PCM, with 1.2 times the van der Waals radii (1.32 Å for H, and at least 2.4 Å for metals) and no surface tensions. The values in a vacuum are on the same structures. There most ions with two or more negative charges don't bind their last electrons, which only the basis holds in. CCSD(T) is a composite estimate of its basis limit in a vacuum, with ωB97M-V's solvation energy added: Hartree–Fock in quadruple zeta, MP2's correlation extrapolated from triple and quadruple zeta (both by PySCF), and Psi4's DLPNO-CCSD(T) less its local MP2 in triple zeta, with its normal cut-offs, but for a tight one on pairs and looser ones on triples. The bases are jun-cc-pV(n+d)Z for H, B to F and Al to Cl, cc-pwCVnZ for the d block, and aug-cc-pwCVnZ less its highest diffuse shell for the heavier p block, with core potentials from Cu on. The d block's outer cores and the heavier p block's d shells are correlated, and other cores are frozen. On 14 small reactions of ours, the local approximation was 0.014 eV (0.6% of their mean size) from canonical CCSD(T) on average, and at most 0.04 eV (3%), and bound every complex a little too weakly.", "charges_and_bond_orders": "Charges, Wiberg's bond orders (both in intrinsic atomic orbitals) and frontier levels are ωB97M-V's in SMD. Atoms are numbered by their lines in that point's own structure, and angles are in degrees.", "free_energies": "A free energy adds to each method's energy the zero-point and thermal terms of a rigid rotor and harmonic oscillator, with Grimme's free-rotor entropy for soft modes, at 1 mol/L. Each state is the lowest arrangement that was found for it, with no symmetry number or entropy of conformers, so values are for one bond. Changes of conformer and of hydrogen bonds, the moves of protons away from an intermediate's centre or within the reactants' and products' complexes, and a metal's uptake of water are all taken to be fast.", "barriers_and_rates": "The barrier is the largest rise in free energy along the path, from the separate reactants, their complex, or any intermediate that is reached before that rise's top. B3LYP-D4, with estimated thermal terms, judges which minima off the path are so reached. But where such a minimum seemed deep enough to raise the barrier, and its way in lay within about 30 kJ/mol of that top, ωB97M-V at 25 °C settles it for all methods. Every method's barrier is along the path that is lowest by ωB97M-V, which needn't be its own lowest. Rates are Eyring's, with no tunnelling or recrossing. The continuum is that of pure water at 25 °C at every temperature, which is a rough stand-in for a hot or concentrated bath, and its own entropy is counted in the energy. Bringing molecules together costs a gas's entropy here, so a barrier from the separate reactants probably grows too fast with temperature, by roughly 15 kJ/mol in 100 K, and these rates give no reliable activation energy."}, "known_errors": "These calculations missed their check against measurements, in every method. On 31 measured rates of molecules in water, ωB97M-V's barriers are 13 kJ/mol (17%) off on average, which is over a hundredfold in rate. It orders 49 of 53 clearly different pairs of molecules' rates rightly, but its differences are about as far off as the measured ones are large. Against 19 etch rates of Si, Ge and their compounds, each taken as one site's barrier, it's 27 kJ/mol (30%) off, and orders only 16 of 21 clear pairs rightly, so it doesn't predict selectivities. Its 22 activation energies are 30 kJ/mol (51%) too low on average. No molecule tested an oxidation, fluoride's attack on Si, or any bond of Si or Ge but Si–O, and nothing tested HfO₂, ZrO₂, a low-k film or any III–V compound but AlN. For Si–O bonds, ωB97M-V's barriers are 13 kJ/mol (19%) too high on average for four methylsiloxanes with H₃O⁺ and OH⁻, but 30 (30%) too low against six etch rates of silica. In our own tests, three new searches in place of the one, with an earlier and less thorough way of following them up, moved 102 barriers by 4 kJ/mol (6%) on average, 13 of them by over 10, and by at most 26. Converging and vibrating the structures again in a triple-zeta basis on every atom moved 21 smaller cases' barriers by 1.2 kJ/mol (1.4%) on average, and by at most 4. The forces leave out the grid's response. Adding it, on a finer grid, moved 34 structures' free energies by 0.3 kJ/mol on average (0.4% of a typical barrier), and by at most 3.", "separate_reactants": {"about": "The zero of every level is the cluster alone at 1 mol/L, and the etchant together with its waters at 1 mol/L, each in the continuum.", "cluster": {"centre": "Si2", "centre's_charge": 1.96, "centre's_neighbours": [{"atoms": "Si2–O5", "group": "O(Ge), which leaves", "length_ang": 1.628, "bond_order": 0.73, "charge": -0.99, "hydrogen_bonds_accepted": 0}, {"atoms": "Si2–O1", "group": "OH", "length_ang": 1.63, "bond_order": 0.76, "charge": -0.91, "hydrogen_bonds_accepted": 0, "angle_from_the_leaving_atom": 112}, {"atoms": "Si2–O3", "group": "OH", "length_ang": 1.63, "bond_order": 0.76, "charge": -0.91, "hydrogen_bonds_accepted": 0, "angle_from_the_leaving_atom": 112}, {"atoms": "Si2–O4", "group": "OH", "length_ang": 1.644, "bond_order": 0.72, "charge": -0.9, "hydrogen_bonds_accepted": 1, "angle_from_the_leaving_atom": 104}], "highest_filled_eV": -11.468, "lowest_empty_eV": 0.37}, "etchant_with_its_waters": {"molecules": "H₃PO₄ + 3 H₂O", "highest_filled_eV": -11.023, "imaginary_modes_counted_as_real_per_cm": ["14i"]}}, "mechanism": "associative: the centre takes a new group, and the bond breaks afterwards", "lowest_path_found": [{"point": "the reactants' complex", "molecules": "GeSiH₆O₇ + H₂PO₄⁻ + H₃O⁺ + 2 H₂O", "free_energy_at_25_C_kJ_per_mol": {"PBE0-D3(BJ)": 0.5, "r²SCAN-D4": -2.0, "LC-ωPBE-D3(BJ)": 14.8}, "energy_without_thermal_terms_by_ωB97M-V_kJ_per_mol": -67.3, "centre": "Si6", "centre's_charge": 1.94, "centre's_neighbours": [{"atoms": "Si6–O5", "group": "O(Ge), which leaves", "length_ang": 1.631, "bond_order": 0.71, "charge": -0.97, "hydrogen_bonds_accepted": 0}, {"atoms": "Si6–O7", "group": "OH", "length_ang": 1.635, "bond_order": 0.74, "charge": -0.92, "hydrogen_bonds_accepted": 1, "angle_from_the_leaving_atom": 111}, {"atoms": "Si6–O8", "group": "OH", "length_ang": 1.634, "bond_order": 0.75, "charge": -0.92, "hydrogen_bonds_accepted": 0, "angle_from_the_leaving_atom": 103}, {"atoms": "Si6–O9", "group": "OH", "length_ang": 1.629, "bond_order": 0.77, "charge": -0.94, "hydrogen_bonds_accepted": 0, "angle_from_the_leaving_atom": 112}]}, {"point": "saddle 1", "what": "Between the two ends of its descents, Si6–O14 forms.", "unstable_mode_per_cm": "121i", "that_mode_mostly_changes": ["Si6–O14"], "free_energy_at_25_C_kJ_per_mol": {"PBE0-D3(BJ)": 57.9, "r²SCAN-D4": 52.6, "LC-ωPBE-D3(BJ)": 63.8}, "energy_without_thermal_terms_by_ωB97M-V_kJ_per_mol": -23.6, "centre": "Si6", "centre's_charge": 1.89, "centre's_neighbours": [{"atoms": "Si6–O5", "group": "O(Ge), which leaves", "length_ang": 1.652, "bond_order": 0.68, "charge": -0.97, "hydrogen_bonds_accepted": 0}, {"atoms": "Si6–O7", "group": "OH", "length_ang": 1.666, "bond_order": 0.7, "charge": -0.89, "hydrogen_bonds_accepted": 1, "angle_from_the_leaving_atom": 117}, {"atoms": "Si6–O8", "group": "OH", "length_ang": 1.649, "bond_order": 0.75, "charge": -0.91, "hydrogen_bonds_accepted": 0, "angle_from_the_leaving_atom": 119}, {"atoms": "Si6–O9", "group": "OH", "length_ang": 1.696, "bond_order": 0.63, "charge": -0.91, "hydrogen_bonds_accepted": 1, "angle_from_the_leaving_atom": 97}, {"atoms": "Si6–O14", "group": "O(P)", "length_ang": 2.172, "bond_order": 0.27, "charge": -1.02, "hydrogen_bonds_accepted": 0, "angle_from_the_leaving_atom": 84}]}, {"point": "intermediate 1", "what": "an adduct", "molecules": "GeSiH₈PO₁₁⁻ + H₃O⁺ + 2 H₂O", "free_energy_at_25_C_kJ_per_mol": {"PBE0-D3(BJ)": 41.4, "r²SCAN-D4": 35.2, "LC-ωPBE-D3(BJ)": 45.0}, "energy_without_thermal_terms_by_ωB97M-V_kJ_per_mol": -43.2, "centre": "Si6", "centre's_charge": 1.88, "centre's_neighbours": [{"atoms": "Si6–O5", "group": "O(Ge), which leaves", "length_ang": 1.682, "bond_order": 0.66, "charge": -0.97, "hydrogen_bonds_accepted": 0}, {"atoms": "Si6–O7", "group": "OH", "length_ang": 1.699, "bond_order": 0.64, "charge": -0.86, "hydrogen_bonds_accepted": 1, "angle_from_the_leaving_atom": 114}, {"atoms": "Si6–O8", "group": "OH", "length_ang": 1.683, "bond_order": 0.68, "charge": -0.88, "hydrogen_bonds_accepted": 1, "angle_from_the_leaving_atom": 125}, {"atoms": "Si6–O9", "group": "OH", "length_ang": 1.72, "bond_order": 0.63, "charge": -0.95, "hydrogen_bonds_accepted": 0, "angle_from_the_leaving_atom": 94}, {"atoms": "Si6–O10", "group": "O(P)", "length_ang": 1.856, "bond_order": 0.43, "charge": -0.98, "hydrogen_bonds_accepted": 0, "angle_from_the_leaving_atom": 88}]}, {"point": "saddle 2", "what": "Between the two ends of its descents, Si6–O5 breaks and H30 moves from O16 to O5.", "unstable_mode_per_cm": "629i", "that_mode_mostly_changes": ["O5–H30", "O16–H30"], "free_energy_at_25_C_kJ_per_mol": {"PBE0-D3(BJ)": 52.7, "r²SCAN-D4": 46.0, "LC-ωPBE-D3(BJ)": 56.3}, "energy_without_thermal_terms_by_ωB97M-V_kJ_per_mol": -14.3, "centre": "Si6", "centre's_charge": 1.88, "centre's_neighbours": [{"atoms": "Si6–O5", "group": "O(Ge), which leaves", "length_ang": 1.92, "bond_order": 0.41, "charge": -0.87, "hydrogen_bonds_accepted": 1}, {"atoms": "Si6–O7", "group": "OH", "length_ang": 1.671, "bond_order": 0.69, "charge": -0.89, "hydrogen_bonds_accepted": 0, "angle_from_the_leaving_atom": 85}, {"atoms": "Si6–O8", "group": "OH", "length_ang": 1.725, "bond_order": 0.61, "charge": -0.9, "hydrogen_bonds_accepted": 1, "angle_from_the_leaving_atom": 177}, {"atoms": "Si6–O9", "group": "OH", "length_ang": 1.659, "bond_order": 0.74, "charge": -0.91, "hydrogen_bonds_accepted": 0, "angle_from_the_leaving_atom": 88}, {"atoms": "Si6–O14", "group": "O(P)", "length_ang": 1.689, "bond_order": 0.59, "charge": -0.98, "hydrogen_bonds_accepted": 0, "angle_from_the_leaving_atom": 87}], "other_changing_bonds": [{"atoms": "O5–H30", "length_ang": 1.224, "bond_order": 0.41}, {"atoms": "O16–H30", "length_ang": 1.201, "bond_order": 0.43}]}, {"point": "the products' complex", "molecules": "SiH₅PO₇ + GeH₄O₄ + 3 H₂O", "free_energy_at_25_C_kJ_per_mol": {"PBE0-D3(BJ)": 7.8, "r²SCAN-D4": 7.5, "LC-ωPBE-D3(BJ)": 17.1}, "energy_without_thermal_terms_by_ωB97M-V_kJ_per_mol": -60.2, "centre": "Si6", "centre's_charge": 1.95, "centre's_neighbours": [{"atoms": "Si6–O5", "group": "OH(Ge), which leaves", "length_ang": 3.48, "bond_order": 0, "charge": -0.85, "hydrogen_bonds_accepted": 1}, {"atoms": "Si6–O7", "group": "OH", "length_ang": 1.631, "bond_order": 0.75, "charge": -0.9, "hydrogen_bonds_accepted": 1}, {"atoms": "Si6–O8", "group": "OH", "length_ang": 1.627, "bond_order": 0.77, "charge": -0.9, "hydrogen_bonds_accepted": 0}, {"atoms": "Si6–O9", "group": "OH", "length_ang": 1.619, "bond_order": 0.79, "charge": -0.93, "hydrogen_bonds_accepted": 0}, {"atoms": "Si6–O14", "group": "O(P)", "length_ang": 1.649, "bond_order": 0.65, "charge": -0.98, "hydrogen_bonds_accepted": 0}]}], "barrier": {"at_25_C_kJ_per_mol": {"ωB97M-V": 61.6, "LC-ωPBE-D3(BJ)": 63.8, "ωB97M-V in C-PCM": 67.7}, "range_over_the_methods_kJ_per_mol": 13.1, "that_range_as_percent_of_ωB97M-V's_barrier": 21, "by_ωB97M-V_it_runs": "from the separate reactants to saddle 1", "its_parts_by_ωB97M-V_kJ_per_mol": {"energy_in_a_vacuum": -122.0, "the_continuum": 98.4, "zero_point_energy": 16.3, "thermal_enthalpy": -8.5, "minus_T_times_entropy": 77.4}, "the_same_rise_by_the_structures'_B3LYP-D4_kJ_per_mol": 49.3}, "rates": [{"celsius": 25, "barrier_by_ωB97M-V_kJ_per_mol": 61.6, "log10_of_the_rate_per_second_with_1_mol_per_L_of_etchant": {"ωB97M-V": 2.0, "PBE0-D3(BJ)": 2.6, "r²SCAN-D4": 3.2, "LC-ωPBE-D3(BJ)": 1.6, "ωB97M-V in C-PCM": 0.9}, "log10_of_the_dilute_rate_constant_from_the_separate_reactants_by_ωB97M-V_L_per_mol_s": 2.0}, {"celsius": 80, "barrier_by_ωB97M-V_kJ_per_mol": 75.5, "log10_of_the_rate_per_second_with_1_mol_per_L_of_etchant": {"ωB97M-V": 1.7, "PBE0-D3(BJ)": 2.2, "r²SCAN-D4": 3.0, "LC-ωPBE-D3(BJ)": 1.4, "ωB97M-V in C-PCM": 0.8}}, {"celsius": 160, "barrier_by_ωB97M-V_kJ_per_mol": 95.8, "log10_of_the_rate_per_second_with_1_mol_per_L_of_etchant": {"ωB97M-V": 1.4, "PBE0-D3(BJ)": 1.8, "r²SCAN-D4": 2.5, "LC-ωPBE-D3(BJ)": 1.1, "ωB97M-V in C-PCM": 0.7}}], "net_reaction": {"about": "That bond's reaction with the neutral reagent, between separate molecules in the continuum with no explicit water, each at 1 mol/L but for water, which is pure. Against eight measured equilibria, ωB97M-V's net reactions are 28 kJ/mol (109%) too favourable for the four in which HF replaces a borate's OH, and 6 (47%) off on average for the rest.", "smiles": "O=P(O)(O)O + O[Si](O)(O)[O][Ge]([OH])([OH])[OH] >> O=P(O)(O)O[Si](O)(O)O + [OH][Ge]([OH])([OH])[OH]", "free_energy_at_25_C_kJ_per_mol": {"ωB97M-V": 2.8, "PBE0-D3(BJ)": 2.7, "r²SCAN-D4": 3.0, "LC-ωPBE-D3(BJ)": 2.3, "CCSD(T)": 1.5}, "energy_without_thermal_terms_by_ωB97M-V_kJ_per_mol": 4.0}, "other_saddles_or_held_points": {"about": "These are the structures' own B3LYP-D4 energies, with no thermal terms, above the reactants' complex. None is on the paths above.", "list": [{"between": ["the products' complex", "an adduct"], "is_a_saddle": true, "energy_kJ_per_mol": 63.4, "changing_bonds_ang": ["O–Si 2.17"]}, {"between": ["intermediate 1", "an adduct"], "is_a_saddle": true, "energy_kJ_per_mol": 68.8, "changing_bonds_ang": ["O–H 1.22", "O–H 1.20"]}, {"between": ["an adduct", "an adduct"], "is_a_saddle": true, "energy_kJ_per_mol": 72.0, "changing_bonds_ang": ["O–H 1.14", "O–H 1.61", "O–H 1.29"]}, {"between": ["an adduct", "an adduct"], "is_a_saddle": true, "energy_kJ_per_mol": 74.8, "changing_bonds_ang": ["O–H 1.20", "O–H 1.22", "O–H 1.02"]}, {"between": ["the reactants' complex", "an adduct"], "is_a_saddle": true, "energy_kJ_per_mol": 75.0, "changing_bonds_ang": ["Si–O 2.37", "O–H 1.05", "O–H 1.46"]}, {"between": ["the products' complex", "an adduct"], "is_a_saddle": true, "energy_kJ_per_mol": 79.5, "changing_bonds_ang": ["O–Si 1.94", "O–H 1.24", "O–H 1.53", "O–H 1.03", "O–H 1.18"]}, {"between": ["the products' complex", "an adduct"], "is_a_saddle": true, "energy_kJ_per_mol": 86.0, "changing_bonds_ang": ["O–Si 1.86", "O–H 1.28", "O–H 1.37", "O–H 1.55", "O–H 1.48", "O–H 1.03", "O–H 1.15", "O–H 1.05", "O–H 1.09"]}]}, "starts_in_the_search": 9772, "series": ["Si(OH)₃ bound to a glass's dopant through O, in which what changes is the group that leaves", "Si(OH)₃–OGe(OH)₃ with each etchant"], "structures_ang": {"the separate cluster": ["O -1.145 -2.128 1.413", "Si -1.057 -1.070 0.176", "O -1.790 -1.889 -1.027", "O -1.764 0.378 0.505", "O 0.479 -0.674 -0.190", "Ge 1.446 0.813 -0.302", "O 2.186 0.956 -1.899", "O 0.400 2.188 0.100", "O 2.875 0.705 0.730", "H -0.761 -1.883 2.269", "H -1.854 -1.479 -1.903", "H -2.700 0.430 0.749", "H 1.532 1.091 -2.604", "H -0.502 1.864 0.307", "H 2.654 0.698 1.676"], "the reactants' complex": ["O 4.146 0.644 -0.502", "Ge 2.390 0.703 -0.345", "O 1.641 -0.121 -1.715", "O 1.766 2.375 -0.164", "O 2.064 -0.071 1.189", "Si 0.914 -0.662 2.184", "O -0.063 -1.707 1.392", "O 1.776 -1.474 3.310", "O 0.069 0.530 2.903", "O -1.458 -2.114 -2.080", "P -1.939 -0.726 -1.499", "O -3.325 -0.480 -2.251", "O -1.018 0.386 -1.966", "O -2.151 -0.814 -0.006", "O -2.032 1.423 1.433", "O -0.824 2.479 -0.579", "O 0.853 -2.755 -1.044", "H 4.455 0.915 -1.383", "H 0.675 0.096 -1.825", "H 2.206 3.013 -0.752", "H -0.869 -1.370 0.907", "H 1.293 -1.909 4.028", "H -0.722 0.907 2.443", "H -0.568 -2.431 -1.701", "H -4.048 -1.065 -1.967", "H -0.935 1.646 -1.200", "H -2.861 1.768 1.799", "H -2.249 0.587 0.933", "H -1.308 2.209 0.276", "H 0.163 2.521 -0.372", "H 1.327 -1.948 -1.339", "H 0.633 -2.552 -0.107"], "saddle 1": ["O 0.007 3.009 -0.673", "Ge 1.073 1.790 0.072", "O 1.866 0.902 -1.246", "O 2.229 2.537 1.186", "O -0.043 0.742 0.936", "Si 0.186 -0.325 2.177", "O 0.892 -1.785 1.795", "O -0.769 -0.195 3.514", "O 1.580 0.408 2.805", "O -1.031 -1.689 -1.032", "P -2.157 -1.224 -0.019", "O -3.293 -2.348 -0.128", "O -2.819 0.052 -0.462", "O -1.594 -1.282 1.382", "O -1.846 1.693 -2.044", "O -0.091 -0.013 -2.880", "O 2.827 -1.375 -0.196", "H 0.477 3.695 -1.177", "H 2.274 0.055 -0.897", "H 2.252 1.945 1.975", "H 0.265 -2.441 1.455", "H -1.656 -0.563 3.390", "H 2.052 -0.063 3.506", "H -0.747 -1.069 -1.763", "H -3.055 -3.197 0.282", "H 0.729 0.314 -2.426", "H -1.240 2.310 -1.533", "H -2.282 1.025 -1.341", "H 0.153 -0.287 -3.777", "H -1.206 1.096 -2.554", "H 2.790 -2.106 -0.832", "H 2.175 -1.611 0.504"], "intermediate 1": ["O 2.423 -1.428 -0.071", "Ge 2.220 0.339 0.162", "O 3.789 1.131 0.397", "O 1.356 0.699 1.672", "O 1.498 0.973 -1.307", "Si -0.074 0.918 -1.901", "O -1.159 1.943 -1.090", "O -0.661 -0.243 -2.970", "O 0.255 2.001 -3.196", "O -0.462 -0.296 -0.552", "P -1.012 -1.715 -0.389", "O -2.043 -2.000 -1.554", "O 0.181 -2.722 -0.654", "O -1.655 -1.960 0.939", "O -0.937 1.958 1.466", "O 0.317 -1.429 2.863", "O -2.599 0.212 2.262", "H 2.977 -1.839 0.614", "H 4.329 1.144 -0.411", "H 1.011 -0.134 2.121", "H -1.262 2.808 -1.514", "H -0.640 0.030 -3.899", "H 0.857 2.724 -2.974", "H -1.066 2.005 0.449", "H -1.739 -1.495 -2.356", "H 1.074 -2.333 -0.418", "H -0.025 1.533 1.594", "H -3.505 0.418 1.981", "H -0.399 -1.722 2.253", "H 0.930 -2.179 2.912", "H -1.635 1.268 1.810", "H -2.344 -0.608 1.765"], "saddle 2": ["O 1.487 1.473 -2.913", "Ge 1.570 1.185 -1.171", "O 2.594 2.500 -0.598", "O 2.269 -0.409 -0.733", "O -0.002 1.183 -0.341", "Si -1.532 0.146 -0.858", "O -0.618 -0.252 -2.199", "O -2.887 -0.848 -1.248", "O -2.431 1.536 -0.760", "O 0.250 -1.132 2.507", "P -0.368 -1.737 1.294", "O -1.243 -2.984 1.631", "O 0.679 -2.265 0.241", "O -1.306 -0.730 0.569", "O 2.760 2.498 2.161", "O 0.261 1.506 2.046", "O -3.070 -3.290 -0.142", "H 0.764 0.923 -3.268", "H 2.714 2.499 0.382", "H 3.107 -0.622 -1.176", "H -1.019 -0.914 -2.780", "H -3.434 -0.561 -1.992", "H -1.913 2.337 -0.591", "H 1.173 1.882 2.180", "H -1.971 -3.181 0.928", "H 1.338 -1.593 -0.111", "H 2.891 3.360 2.588", "H 3.426 1.911 2.556", "H 0.294 0.560 2.368", "H 0.110 1.393 0.859", "H -3.047 -2.415 -0.619", "H -2.845 -3.957 -0.809"], "the products' complex": ["O 2.527 0.347 -0.454", "Ge 1.876 1.948 -0.952", "O 0.791 1.849 -2.334", "O 3.174 3.003 -1.531", "O 0.996 2.550 0.456", "Si -1.904 0.657 0.117", "O -1.369 0.413 -1.404", "O -3.456 0.227 0.348", "O -1.676 2.213 0.500", "O 0.831 -0.982 2.677", "P 0.030 -1.373 1.493", "O -0.712 -2.724 1.698", "O 0.876 -1.565 0.179", "O -1.073 -0.304 1.168", "O -0.831 -2.128 -1.998", "O 1.730 1.592 2.797", "O -2.451 -3.269 -0.096", "H 3.209 0.011 -1.061", "H -0.025 1.344 -2.098", "H 3.856 3.162 -0.858", "H -1.228 -0.517 -1.732", "H -4.155 0.652 -0.172", "H -0.724 2.498 0.491", "H 1.442 0.645 2.792", "H -1.435 -2.959 1.000", "H 1.521 -0.820 -0.057", "H -0.023 -2.149 -1.447", "H -0.579 -2.441 -2.880", "H 1.326 2.189 1.338", "H 2.693 1.563 2.909", "H -1.998 -2.923 -0.902", "H -3.237 -2.711 0.014"]}, "run_times": ["search by a learned potential (OrbMol-v2) plus a model of solvation (32 atoms): 1,026 s on 32 vCPUs (AMD EPYC).", "convergence of saddles, with the descents to their ends, by B3LYP-D4 in C-PCM water, in PySCF, 9 runs (32 atoms): 392 to 2,323 s each on 16 vCPUs (AMD EPYC, Intel Xeon).", "relaxation of the lowest candidates by B3LYP-D4 in C-PCM water, in PySCF, 3 runs (32 atoms): 804 to 1,085 s each on 16 vCPUs (AMD EPYC, Intel Xeon).", "vibrations by B3LYP-D4 in C-PCM water, in PySCF, 5 runs (32 atoms): 1,163 to 1,370 s each on 32 vCPUs (AMD EPYC).", "search by a learned potential (OrbMol-v2) plus a model of solvation, 3 runs (14 to 17 atoms): 124 to 428 s each on 16 vCPUs (AMD EPYC, Intel Xeon).", "relaxation of the lowest candidates by B3LYP-D4 in C-PCM water, in PySCF, 2 runs (14 to 15 atoms): 173 to 271 s each on 8 vCPUs (AMD EPYC, Intel Xeon).", "vibrations by B3LYP-D4 in C-PCM water, in PySCF, 3 runs (14 to 17 atoms): 193 to 212 s each on 16 vCPUs (AMD EPYC).", "relaxation of the lowest candidates by B3LYP-D4 in C-PCM water, in PySCF, 3 runs (8 to 17 atoms): 66 to 276 s each on 4 vCPUs (AMD EPYC, Intel Xeon).", "search by a learned potential (OrbMol-v2) plus a model of solvation, 2 runs (8 to 9 atoms): 161 to 198 s each on 4 vCPUs (AMD EPYC, Intel Xeon).", "vibrations by B3LYP-D4 in C-PCM water, in PySCF, 2 runs (8 to 9 atoms): 79 to 126 s each on 4 vCPUs (AMD EPYC).", "def2-TZVPD single points in PySCF, in four functionals in SMD water, and in ωB97M-V also in C-PCM and a vacuum, 5 runs (32 atoms): 1,253 to 1,395 s each on 8 vCPUs (AMD EPYC, Intel Xeon).", "def2-TZVPD single points in PySCF, in four functionals in SMD water, and in ωB97M-V also in C-PCM and a vacuum, 5 runs (8 to 17 atoms): 103 to 352 s each on 4 vCPUs (AMD EPYC, Intel Xeon)."]}